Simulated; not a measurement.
{"formula": "La4Ni2Ag5", "space_group": "P2/m", "property": "orbital make-up of the electronic states", "method": {"name": "r²SCAN, with Löwdin's projections of the states", "program": "our DFT code", "known_error": "In our tests on 61 crystals, our DFT code and VASP agreed within 0.05 eV on a centre and 1 point on a share nine times in ten, but another choice of orbitals often changes a share by 10 to 60% of itself, and typically moves a centre by 0.1 eV, or by 0.3 for an early metal's d and 0.7 for a metal's p."}, "notes": ["Our DFT code projects the states on free atoms' orbitals, made orthogonal by Löwdin's method, and our own script averages over energy, so counts and shares are approximate.", "A shell's centre is the mean energy of the middle 80% of its filled states, over all its element's atoms, and its marks are the means around their 10% and 90% points. Its count includes its share of the bonds, so a formally empty shell has one too.", "Energies are from the Fermi level, and states are counted down to −12 eV, or −17 for La 5d. A shell may have gaps between its marks, so its centre is a mean and needn't be a level. Weight in a distant band can pull a mark far out, and the centre too.", "Densities of states are of both spins, and are converged to about 5%, except beside narrow peaks and in dips. Those at the Fermi level are averaged over about 0.1 eV, so beside a steep edge they take in its tail.", "The rest of the states lies in shells that aren't named, such as most elements' outer s, or in no orbital, as between the atoms. Most metals' empty p shells aren't projected on, so their neighbours' counts and shares take in part of that weight.", "The d shell of La is wide enough to take in part of the neighbours' states, so its weight in the filled states and at the Fermi level can be too high.", "The f shell of La is empty in the free atom, so its count is mixed in from other states, and its weight in the filled states and at the Fermi level depends much on the projection."], "values": {"filled_shells": {"La 5d": {"electrons_per_atom": 2.3, "centre_eV": -2.11, "lower_mark_eV": -5.1, "upper_mark_eV": -0.2}, "La 4f": {"electrons_per_atom": 0.2, "centre_eV": -1.91, "lower_mark_eV": -5.2, "upper_mark_eV": -0.2}, "Ni 3d": {"electrons_per_atom": 8.9, "centre_eV": -1.86, "lower_mark_eV": -2.6, "upper_mark_eV": -1.1}, "Ag 4d": {"electrons_per_atom": 9.8, "centre_eV": -5.19, "lower_mark_eV": -5.7, "upper_mark_eV": -4.5}}, "states_at_the_fermi_level_per_eV_per_atom": 0.73, "mean_states_per_eV_per_atom_in_ranges_from_the_fermi_level": {"−1.5 to 0 eV": 0.67, "−0.3 to 0 eV": 0.59, "0 to 0.3 eV": 0.79, "0 to 1.5 eV": 0.95}, "shares_at_the_fermi_level_percent": {"La 5d": 57, "Ni 3d": 10, "La 4f": 6, "Ag 4d": 3, "the rest": 25}, "states_at_the_fermi_level_per_eV_per_atom_of_its_element": {"La 5d": 1.15, "La 4f": 0.11, "Ni 3d": 0.39, "Ag 4d": 0.043}}, "structure": {"cell": {"a": 7.419, "b": 4.004, "c": 8.841, "beta": 92.84}, "sites": [["La", "2m", 0.2711, 0, 0.5913], ["La", "2m", 0.2988, 0, 0.1533], ["Ni", "2n", 0.4337, 0.5, 0.3698], ["Ag", "1b", 0, 0.5, 0], ["Ag", "2n", 0.0598, 0.5, 0.3411], ["Ag", "2n", 0.3491, 0.5, 0.8715]], "relaxed_in": "r²SCAN", "starting_structure": "a calculated one from the Alexandria database"}, "ground_state": {"method": "r²SCAN", "program": "our DFT code", "energy_above_hull_meV_per_atom": 48, "magnetic_order": "none"}, "notes_on_the_results": {"notes": ["Within 1.5 eV of the Fermi level the density of states, per eV and atom and averaged over about 0.1 eV, is highest (1.35) at the lower end of that range. Within 1.5 eV of the Fermi level it is lowest (0.43) at −0.30 eV."]}, "run_times": {"this_property": ["Our DFT code, r²SCAN single point with density of states (11 atoms, 180 k-points, 1,152-point k-mesh for the density of states): 79 s on 16 vCPUs (Intel Xeon)."]}}